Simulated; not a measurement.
{"formula": "MnRh5", "space_group": "P4/mmm", "property": "altermagnetism and spin splitting", "method": {"name": "r²SCAN", "program": "dft", "known_error": "Its classing of a given order agreed with a second analysis for all 137 antiferromagnets in our tests, so it is as sure as the calculated order and structure."}, "notes": ["In the calculated order, spins are opposed in all of the Mn–Mn pairs at 2.70 Å and in none at 3.82 Å. The real crystal's pattern can be another.", "The remaining notes are on the crystal's structure and ground state.", "r²SCAN can give a metal moments that are too large, or that the real one lacks, and can choose the wrong order."], "caution": "The crystal's structure or ground state is in some doubt; see the notes after the results.", "values": {"is_altermagnet": false, "largest_spin_moment_within_a_sphere_μB": 3.61}, "structure": {"cell": {"a": 2.699, "c": 11.259}, "sites": [["Mn", "1a", 0, 0, 0], ["Rh", "1d", 0.5, 0.5, 0.5], ["Rh", "2g", 0, 0, 0.3322], ["Rh", "2h", 0.5, 0.5, 0.1633]], "relaxed_in": "r²SCAN", "starting_structure": "a calculated one from the Alexandria database"}, "ground_state": {"method": "r²SCAN", "program": "dft", "energy_above_hull_meV_per_atom": 32, "magnetic_order": "antiferromagnetic"}, "notes_on_the_results": {"notes": ["It isn't an altermagnet, since a translation takes one spin's atoms to the other's, which makes the two spins' bands the same at every k-point. None of the orders that were searched is one.", "The remaining notes are on the crystal's structure and ground state.", "Another structure of this formula, one from Alexandria in space group Cmmm, lies 13 meV per atom below the crystal."]}}